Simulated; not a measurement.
{"material": "Ru(0001) on LiAlO₂(100) (γ-LiAlO₂ structure)", "family": "metal films on oxides and halides", "design": {"metal": "Ru(0001)", "substrate": "LiAlO2(100)"}, "interface": "Ru(0001) on LiAlO₂(100) (γ-LiAlO₂ structure)", "metal_structure": "hcp", "model": "A clean film on a clean face, at 0 K. It is strained to a common cell with at least six of its atoms to a layer, and never to a smaller one or a multiple of that, even where the two lattices match, so it usually meets the face at many different sites. The work of adhesion is the work to part them, or twice the metal's surface energy if that is less. The contact angle follows from it by the Young–Dupré equation.", "method": "r²SCAN+rVV10 with PAW, in the DFT code. The learned potential PET-MAD searched for the face's reconstruction and the film's placing, and DFT relaxed the lowest that it found, with the ceramic's lower half held and the film's outer layers rigid. There is no dipole correction. The search had left different reconstructions on the slab's top and its underside, and the film was laid on each. The first is the top's, and the second is the underside's, copied to the top. The work is counted from the more stable interface, which is the second, to the lower of the two bare slabs and of the two free films. The structures, the distances and the work before the sides relax are that interface's. The ceramic's surface energy is that of a slab with the lower of those two reconstructions on both sides, by r²SCAN+rVV10, with its own PAW datasets and a smooth cutoff centred on 540 eV. Each material's crystal, the ceramic's surface energy and the metal's were calculated once beforehand, and aren't among this design's timed runs. The crystals are from the DFT code, and a surface energy whose method isn't given above is from the DFT code.", "check_against_measurements": {"summary": "The work of adhesion was compared with published wetting, mostly read at second hand (Harding 1970, Ogino 1973, Li 1992, Gladkikh 2015, and others). Nearly all is of liquid drops, whose works were divided by 0.78, the median ratio of the liquids' measured tensions to the calculated surface energies. On 46 pairs, changes were 0.73 J/m² off, against 0.84 for predicting none, but changes of substrate alone were no better than predicting none, and Fe, Co and Ni on silica came out about 1 J/m² too low. So the least change is supported only for a change of metal. A single contact angle, fitted to all pairs, does better, at 0.60. Pairs that reacted in the laboratory were left out, though some are allowed here, such as Ti on MgO. The angle was not scored, and the height and the barrier are unchecked. Three pairs that were found later, on Y₂O₃ and BaTiO₃, were missed by 0.4 to 0.6 J/m², and leave those figures nearly as they are. Only 16 of the listed crystals were compared, so the rest are unchecked, as are films of Sb, Bi and compounds.", "properties": {"work of adhesion": {"bar": "missed, with an error in a change of 0.73 J/m² where at most 0.45 was allowed, and 73% of signs right where 80% were needed", "least_change_taken_as_resolved": "0.8 J/m²"}}, "failed": {"a work of adhesion's change between two substrates": "an error in a change of 0.68 J/m², against a bar of 0.45 and 0.60 for predicting no change"}}, "caution": "Some of these results are doubtful; see the notes after them.", "work_of_adhesion_J_per_m2": 1.14, "work_to_part_J_per_m2": 1.14, "work_to_part_before_sides_relax_J_per_m2": 2.31, "work_to_part_by_PET_MAD_J_per_m2": null, "given_back_as_sides_relax_J_per_m2": {"film": 0.06, "ceramic": 1.12}, "contact_angle_degrees": 131, "metal_surface_energy_J_per_m2": 3.24, "ceramic_surface_energy_mean_of_both_faces_J_per_m2": 1.15, "first_layer_above_highest_ceramic_atom_angstrom": 1.99, "first_layer_to_nearest_ceramic_atom": {"Ru–O": {"least_angstrom": 2.24, "mean_angstrom": 2.72, "film_atoms": 15, "film_atoms_near_the_least": 7, "near_means_within_angstrom": 0.35}, "Ru–Al": {"least_angstrom": 2.46, "mean_angstrom": 3.11, "film_atoms": 15, "film_atoms_near_the_least": 3, "near_means_within_angstrom": 0.35}, "Ru–Li": {"least_angstrom": 2.66, "mean_angstrom": 3.19, "film_atoms": 15, "film_atoms_near_the_least": 6, "near_means_within_angstrom": 0.35}}, "in_the_top_angstrom_of_a_cell_of_the_bare_face": "4 O, 2 Li and 2 Al, for the reconstruction under the film", "area_angstrom2": 96.2, "film_principal_strains": [0.0291, -0.0101], "angle_as_laid_between_film_shortest_in_plane_bond_and_face_shortest_repeat_degrees": 8.6, "k_mesh": [3, 2, 1], "electron_barrier_with_HSE06_edges_eV": 2.83, "ceramic_HSE06_gap_on_its_mesh_eV": 6.6, "barrier_range_over_the_middle_atoms_eV": 0.58, "barrier_definition": "The bulk's HSE06 conduction edge, lined up on the electrostatic potential at the slab's middle atoms, less the slab's r²SCAN+rVV10 Fermi level. The range is the span of those atoms' line-ups. That span is between single sites of a thin, relaxed slab, and isn't the mean's error. In 173 test designs the innermost atoms alone moved the mean by at most about 0.25 eV.", "crystals": ["LiAlO₂ is indexed in P41212, with a = 5.143 Å, c = 6.233 Å, as DFT relaxed it. It started from the Crystallography Open Database's entry 4002659, which PET-MAD relaxed first."], "structure_relaxed_by_PET_MAD": {"cell_angstrom": [[5.143, 6.233, 0.0], [-10.285, 6.233, 0.0], [0.0, 0.0, 28.023]], "elements": ["O", "O", "O", "Al", "Al", "Al", "Li", "Li", "Li", "O", "O", "O", "O", "O", "O", "Li", "Li", "Li", "Al", "Al", "Al", "O", "O", "O", "O", "O", "O", "Al", "Al", "Al", "Li", "Li", "Li", "O", "O", "O", "O", "O", "O", "Li", "Li", "Li", "Al", "Al", "Al", "O", "O", "O", "O", "O", "O", "Al", "Al", "Al", "Li", "Li", "Li", "O", "O", "O", "O", "O", "O", "Li", "Li", "Li", "Al", "Al", "Al", "O", "O", "O", "O", "O", "O", "Al", "Al", "Al", "Li", "Li", "Li", "O", "O", "O", "O", "O", "O", "Li", "Li", "Li", "Al", "Al", "Al", "O", "O", "O", "Ru", "Ru", "Ru", "Ru", "Ru", "Ru", "Ru", "Ru", "Ru", "Ru", "Ru", "Ru", "Ru", "Ru", "Ru", "Ru", "Ru", "Ru", "Ru", "Ru", "Ru", "Ru", "Ru", "Ru", "Ru", "Ru", "Ru", "Ru", "Ru", "Ru", "Ru", "Ru", "Ru", "Ru", "Ru", "Ru", "Ru", "Ru", "Ru", "Ru", "Ru", "Ru", "Ru", "Ru", "Ru", "Ru", "Ru", "Ru", "Ru", "Ru", "Ru", "Ru", "Ru", "Ru", "Ru", "Ru", "Ru", "Ru", "Ru", "Ru"], "positions_angstrom": [[-6.729, 4.711, 5.5], [3.556, 4.711, 5.5], [-1.586, 4.711, 5.5], [-3.351, 7.705, 5.856], [-8.494, 7.705, 5.856], [1.791, 7.705, 5.856], [-3.371, 10.859, 5.553], [1.772, 4.626, 5.553], [-3.371, 4.626, 5.553], [-1.681, 7.628, 5.662], [-6.823, 7.628, 5.662], [-1.681, 1.396, 5.662], [-4.282, 6.294, 5.994], [-9.425, 6.294, 5.994], [0.86, 6.294, 5.994], [-0.928, 9.353, 5.992], [-6.071, 9.353, 5.992], [-0.928, 3.12, 5.992], [-0.912, 6.111, 6.153], [-6.055, 6.111, 6.153], [4.23, 6.111, 6.153], [-4.086, 9.188, 6.252], [1.057, 2.955, 6.252], [-4.086, 2.955, 6.252], [-6.168, 6.112, 7.959], [4.117, 6.112, 7.959], [-1.026, 6.112, 7.959], [-4.287, 9.37, 8.02], [0.855, 3.137, 8.02], [-4.287, 3.137, 8.02], [-4.254, 6.19, 8.099], [-9.396, 6.19, 8.099], [0.889, 6.19, 8.099], [-0.87, 9.458, 8.186], [-6.012, 9.458, 8.186], [-0.87, 3.225, 8.186], [-3.424, 10.778, 8.563], [1.718, 4.545, 8.563], [-3.424, 4.545, 8.563], [-1.612, 7.791, 8.671], [-6.755, 7.791, 8.671], [-1.612, 1.558, 8.671], [-6.813, 4.675, 8.729], [3.472, 4.675, 8.729], [-1.671, 4.675, 8.729], [-3.638, 7.921, 8.777], [-8.781, 7.921, 8.777], [1.504, 7.921, 8.777], [-6.641, 4.798, 10.488], [3.63, 4.772, 10.486], [-1.508, 4.821, 10.486], [-3.453, 7.785, 10.55], [-8.617, 7.776, 10.539], [1.687, 7.789, 10.55], [-3.494, 10.887, 10.652], [1.629, 4.654, 10.629], [-3.498, 4.672, 10.631], [-1.701, 7.677, 10.702], [-6.865, 7.664, 10.722], [-1.707, 1.419, 10.692], [-4.276, 6.36, 11.152], [-9.439, 6.342, 11.119], [0.865, 6.364, 11.162], [-0.903, 9.358, 11.23], [-6.069, 9.341, 11.228], [-0.971, 3.133, 11.194], [-0.89, 6.241, 11.297], [-6.028, 6.228, 11.284], [4.239, 6.207, 11.265], [-4.052, 9.177, 11.446], [1.056, 2.953, 11.382], [-4.018, 2.972, 11.429], [-6.256, 6.128, 13.028], [4.013, 6.058, 13.006], [-1.112, 6.162, 13.049], [-4.247, 9.336, 13.212], [0.801, 3.082, 13.139], [-4.211, 3.094, 13.203], [-9.454, 6.232, 13.226], [0.998, 6.267, 13.273], [-4.274, 6.277, 13.363], [-0.85, 9.497, 13.223], [-6.01, 9.443, 13.307], [-0.943, 3.338, 13.17], [-3.455, 10.85, 13.676], [1.731, 4.461, 13.712], [-3.456, 4.589, 13.801], [-1.712, 7.839, 13.724], [-7.004, 7.802, 13.616], [-1.585, 1.564, 13.694], [-6.832, 4.694, 13.878], [3.468, 4.659, 13.923], [-1.688, 4.753, 13.929], [-3.61, 7.994, 14.182], [-9.044, 7.857, 14.012], [1.66, 7.964, 14.073], [-5.6, 9.473, 16.183], [-3.753, 11.461, 16.104], [-6.51, 12.021, 16.215], [-9.321, 12.342, 16.25], [-2.064, 13.597, 16.241], [-4.683, 14.012, 16.059], [-7.719, 14.416, 16.111], [-10.355, 14.861, 16.206], [-13.05, 15.204, 16.155], [-3.13, 16.189, 16.172], [-5.835, 16.49, 16.202], [-8.614, 16.971, 16.106], [-11.327, 17.379, 16.262], [-6.799, 18.982, 16.23], [-9.601, 19.482, 16.164], [-4.022, 9.987, 18.217], [-2.341, 12.058, 18.264], [-4.985, 12.488, 18.205], [-7.808, 12.924, 18.259], [-0.581, 14.133, 18.249], [-3.354, 14.588, 18.219], [-6.083, 14.916, 18.196], [-8.815, 15.421, 18.22], [-11.577, 15.802, 18.242], [-6.766, 10.425, 18.239], [-4.371, 17.046, 18.277], [-7.117, 17.439, 18.235], [-9.8, 17.901, 18.248], [-10.523, 13.322, 18.284], [-8.132, 19.961, 18.246], [-5.5, 9.454, 20.395], [-3.786, 11.531, 20.395], [-6.528, 11.947, 20.395], [-9.271, 12.362, 20.395], [-2.072, 13.609, 20.395], [-4.814, 14.024, 20.395], [-7.557, 14.44, 20.395], [-10.3, 14.856, 20.395], [-13.043, 15.271, 20.395], [-3.1, 16.102, 20.395], [-5.843, 16.518, 20.395], [-8.586, 16.933, 20.395], [-11.328, 17.349, 20.395], [-6.871, 19.011, 20.395], [-9.614, 19.426, 20.395], [-4.014, 10.008, 22.523], [-2.3, 12.085, 22.523], [-5.043, 12.501, 22.523], [-7.786, 12.916, 22.523], [-0.586, 14.163, 22.523], [-3.329, 14.579, 22.523], [-6.071, 14.994, 22.523], [-8.814, 15.41, 22.523], [-11.557, 15.825, 22.523], [-6.757, 10.423, 22.523], [-4.357, 17.072, 22.523], [-7.1, 17.487, 22.523], [-9.843, 17.903, 22.523], [-10.528, 13.332, 22.523], [-8.129, 19.98, 22.523]]}, "structure_relaxed_by_DFT": {"cell_angstrom": [[5.143, 6.233, 0.0], [-10.285, 6.233, 0.0], [0.0, 0.0, 28.023]], "elements": ["O", "O", "O", "Al", "Al", "Al", "Li", "Li", "Li", "O", "O", "O", "O", "O", "O", "Li", "Li", "Li", "Al", "Al", "Al", "O", "O", "O", "O", "O", "O", "Al", "Al", "Al", "Li", "Li", "Li", "O", "O", "O", "O", "O", "O", "Li", "Li", "Li", "Al", "Al", "Al", "O", "O", "O", "O", "O", "O", "Al", "Al", "Al", "Li", "Li", "Li", "O", "O", "O", "O", "O", "O", "Li", "Li", "Li", "Al", "Al", "Al", "O", "O", "O", "O", "O", "O", "Al", "Al", "Al", "Li", "Li", "Li", "O", "O", "O", "O", "O", "O", "Li", "Li", "Li", "Al", "Al", "Al", "O", "O", "O", "Ru", "Ru", "Ru", "Ru", "Ru", "Ru", "Ru", "Ru", "Ru", "Ru", "Ru", "Ru", "Ru", "Ru", "Ru", "Ru", "Ru", "Ru", "Ru", "Ru", "Ru", "Ru", "Ru", "Ru", "Ru", "Ru", "Ru", "Ru", "Ru", "Ru", "Ru", "Ru", "Ru", "Ru", "Ru", "Ru", "Ru", "Ru", "Ru", "Ru", "Ru", "Ru", "Ru", "Ru", "Ru", "Ru", "Ru", "Ru", "Ru", "Ru", "Ru", "Ru", "Ru", "Ru", "Ru", "Ru", "Ru", "Ru", "Ru", "Ru"], "positions_angstrom": [[-6.729, 4.711, 5.5], [3.556, 4.711, 5.5], [-1.586, 4.711, 5.5], [-3.351, 7.705, 5.856], [-8.494, 7.705, 5.856], [1.791, 7.705, 5.856], [-3.371, 10.859, 5.553], [1.772, 4.626, 5.553], [-3.371, 4.626, 5.553], [-1.681, 7.628, 5.662], [-6.823, 7.628, 5.662], [-1.681, 1.396, 5.662], [-4.282, 6.294, 5.994], [-9.425, 6.294, 5.994], [0.86, 6.294, 5.994], [-0.928, 9.353, 5.992], [-6.071, 9.353, 5.992], [-0.928, 3.12, 5.992], [-0.912, 6.111, 6.153], [-6.055, 6.111, 6.153], [4.23, 6.111, 6.153], [-4.086, 9.188, 6.252], [1.057, 2.955, 6.252], [-4.086, 2.955, 6.252], [-6.168, 6.112, 7.959], [4.117, 6.112, 7.959], [-1.026, 6.112, 7.959], [-4.287, 9.37, 8.02], [0.855, 3.137, 8.02], [-4.287, 3.137, 8.02], [-4.254, 6.19, 8.099], [-9.396, 6.19, 8.099], [0.889, 6.19, 8.099], [-0.87, 9.458, 8.186], [-6.012, 9.458, 8.186], [-0.87, 3.225, 8.186], [-3.424, 10.778, 8.563], [1.718, 4.545, 8.563], [-3.424, 4.545, 8.563], [-1.612, 7.791, 8.671], [-6.755, 7.791, 8.671], [-1.612, 1.558, 8.671], [-6.813, 4.675, 8.729], [3.472, 4.675, 8.729], [-1.671, 4.675, 8.729], [-3.638, 7.921, 8.777], [-8.781, 7.921, 8.777], [1.504, 7.921, 8.777], [-6.638, 4.797, 10.482], [3.639, 4.776, 10.482], [-1.499, 4.811, 10.483], [-3.445, 7.789, 10.548], [-8.598, 7.779, 10.539], [1.697, 7.788, 10.545], [-3.482, 10.891, 10.663], [1.648, 4.652, 10.651], [-3.483, 4.664, 10.641], [-1.693, 7.676, 10.687], [-6.843, 7.672, 10.707], [-1.694, 1.427, 10.664], [-4.256, 6.354, 11.141], [-9.418, 6.345, 11.12], [0.876, 6.363, 11.163], [-0.904, 9.36, 11.22], [-6.056, 9.356, 11.231], [-0.936, 3.128, 11.196], [-0.885, 6.238, 11.281], [-6.012, 6.227, 11.263], [4.257, 6.219, 11.242], [-4.038, 9.179, 11.452], [1.099, 2.946, 11.411], [-4.004, 2.963, 11.433], [-6.239, 6.142, 12.996], [4.008, 6.106, 12.969], [-1.117, 6.152, 13.026], [-4.242, 9.361, 13.215], [0.836, 3.081, 13.172], [-4.244, 3.11, 13.196], [-9.441, 6.264, 13.243], [0.958, 6.265, 13.242], [-4.244, 6.276, 13.303], [-0.873, 9.508, 13.184], [-6.0, 9.49, 13.319], [-0.917, 3.3, 13.156], [-3.452, 10.867, 13.695], [1.726, 4.491, 13.732], [-3.439, 4.576, 13.78], [-1.732, 7.848, 13.655], [-6.954, 7.827, 13.508], [-1.681, 1.569, 13.629], [-6.818, 4.722, 13.868], [3.472, 4.724, 13.909], [-1.665, 4.724, 13.897], [-3.617, 8.001, 14.173], [-8.905, 7.885, 14.066], [1.559, 7.979, 14.13], [-5.581, 9.465, 16.168], [-3.772, 11.468, 16.107], [-6.518, 11.976, 16.21], [-9.304, 12.349, 16.216], [-2.137, 13.607, 16.181], [-4.731, 14.008, 16.08], [-7.693, 14.418, 16.116], [-10.322, 14.851, 16.182], [-13.072, 15.208, 16.141], [-3.15, 16.167, 16.158], [-5.868, 16.512, 16.202], [-8.626, 16.966, 16.101], [-11.349, 17.373, 16.243], [-6.843, 18.97, 16.201], [-9.591, 19.465, 16.135], [-4.034, 9.974, 18.193], [-2.328, 12.059, 18.22], [-5.039, 12.48, 18.202], [-7.796, 12.9, 18.234], [-0.615, 14.126, 18.183], [-3.356, 14.57, 18.2], [-6.096, 14.933, 18.184], [-8.824, 15.397, 18.206], [-11.579, 15.798, 18.201], [-6.77, 10.413, 18.2], [-4.385, 17.044, 18.228], [-7.117, 17.449, 18.206], [-9.844, 17.891, 18.216], [-10.552, 13.314, 18.223], [-8.14, 19.954, 18.219], [-5.515, 9.445, 20.317], [-3.8, 11.522, 20.317], [-6.543, 11.938, 20.317], [-9.286, 12.354, 20.317], [-2.086, 13.6, 20.317], [-4.829, 14.016, 20.317], [-7.572, 14.431, 20.317], [-10.315, 14.847, 20.317], [-13.057, 15.262, 20.317], [-3.115, 16.093, 20.317], [-5.858, 16.509, 20.317], [-8.6, 16.924, 20.317], [-11.343, 17.34, 20.317], [-6.886, 19.002, 20.317], [-9.629, 19.418, 20.317], [-4.029, 9.999, 22.445], [-2.315, 12.076, 22.445], [-5.058, 12.492, 22.445], [-7.8, 12.908, 22.445], [-0.601, 14.154, 22.445], [-3.344, 14.57, 22.445], [-6.086, 14.985, 22.445], [-8.829, 15.401, 22.445], [-11.572, 15.816, 22.445], [-6.772, 10.414, 22.445], [-4.372, 17.063, 22.445], [-7.115, 17.478, 22.445], [-9.858, 17.894, 22.445], [-10.543, 13.323, 22.445], [-8.143, 19.972, 22.445]]}, "notes_on_the_results": {"warnings": ["The ceramic's top, from which the height is taken, is at its highest O, and 0.45 Å above the bare face's. Of the atoms in its outer 1 Å, 6 of 12 O have risen by 0.13 to 0.45 Å, 5 of 6 Al have risen by 0.11 to 0.55 Å and 1 of 6 Li has sunk by 0.20 Å. The rest have kept their heights within 0.1 Å.", "The film lies on a reconstruction that, when bare, is 0.44 J/m² above the other. The work to part assumes that the face has time to rebuild as it's bared, and would be 1.58 J/m² if it hadn't. A film that is laid cold may stay on the lower reconstruction, where it takes 0.66 J/m² to part.", "The face's reconstructions come from short searches, so the film or the bare face may prefer yet another."], "why_null": "work_to_part_by_PET_MAD_J_per_m2 wasn't calculated for the slabs that give the work to part."}, "run_times": ["search of a film's placings with PET-MAD (156 atoms): 131 s on 16 vCPUs (AMD EPYC).", "r²SCAN+rVV10 relaxation of a slab, 5 runs (60 to 156 atoms): 35 to 263 s each on 16 vCPUs (AMD EPYC).", "r²SCAN+rVV10 single point of a bare slab, 2 runs (96 atoms): 42 to 51 s each on 16 vCPUs (Intel Xeon).", "r²SCAN+rVV10 single point of a bare film in the DFT code, 2 runs (60 atoms): 57 to 106 s each on 16 vCPUs (Intel Xeon).", "r²SCAN+rVV10 single point of a joined cell, 2 runs (156 atoms): 94 to 111 s each on 16 vCPUs (AMD EPYC, Intel Xeon).", "r²SCAN+rVV10 single point of a crystal (16 atoms): 6 s on 16 vCPUs (Intel Xeon).", "HSE06 single point of a crystal (16 atoms): 14 s on 16 vCPUs (Intel Xeon).", "search of a film's placings with PET-MAD (156 atoms): 101 s on 16 vCPUs (Intel Xeon).", "r²SCAN+rVV10 relaxation of a joined cell (156 atoms): 295 s on 16 vCPUs (AMD EPYC).", "r²SCAN+rVV10 relaxation of a bare slab, 2 runs (96 atoms): 198 to 612 s each on 16 vCPUs (Intel Xeon).", "r²SCAN+rVV10 relaxation of a bare film in the DFT code, 2 runs (60 atoms): 262 to 348 s each on 16 vCPUs (Intel Xeon)."]}